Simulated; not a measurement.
{"formula": "TmMoO4F", "space_group": "C2/m", "property": "point defect", "of": {"defect": "F on O's site", "site": ["O", "4i", 0.2605, 0, 0.4548]}, "method": {"name": "HSE06 supercell at one k-point, with the atoms held where r²SCAN left them after a search in PBEsol, and corrected for its size", "program": "VASP 6.6.1, with our DFT code for the band gap and the permittivities, and pydefect 0.10.1 for the correction"}, "notes": ["Each charge's spin was chosen at a k-point that splits degenerate levels, and in PBEsol unless another came close there, so a higher one may be the true one. Only the nearest neighbours are listed, so longer bonds may be left out.", "In such a compound of Mo, HSE06's gap may be too wide as well as too narrow, and the levels' depths err with it.", "The remaining notes are on the crystal's structure and ground state.", "Tm is calculated as trivalent, with its 4f electrons held in the core, so their moment and levels are left out. Its PAW file is pslibrary's, regenerated with an added f projector that was set by agreement with VASP.", "Tm's empty 4f level may really lie below the conduction band, and narrow the gap.", "The gap in r²SCAN is usually too narrow, unless a real 4f level lies inside it."], "caution": "Some of these results are doubtful; see the notes after them.", "values": {"host_band_gap_eV": 5.22, "stable_charges": null, "transition_levels": [{"charges": "+1/0", "above_valence_band_eV": 3.76, "below_conduction_band_eV": 1.46}, {"charges": "0/-1", "above_valence_band_eV": null, "below_conduction_band_eV": null}]}, "structure": {"cell": {"a": 9.344, "b": 7.185, "c": 6.868, "beta": 108.5}, "sites": [["Tm", "4i", 0.2017, 0, 0.1052], ["Mo", "4i", 0.3475, 0, 0.7195], ["O", "4i", 0.2605, 0, 0.4548], ["O", "4i", 0.4563, 0, 0.2215], ["O", "8j", 0.2094, 0.3082, 0.158], ["F", "4i", 0.0128, 0, 0.8287]], "relaxed_in": "r²SCAN", "starting_structure": "a calculated one from the Open Quantum Materials Database"}, "ground_state": {"method": "r²SCAN", "program": "our DFT code", "energy_above_hull_meV_per_atom": 28, "magnetic_order_without_4f_moments": "none"}, "notes_on_the_results": {"notes": ["Charges from +1 to −1 were calculated, in a supercell of 56 atoms whose images lie 9.7 Å apart. There, at one mean-value k-point, away from Γ, VASP relaxed 14 defect structures with PBEsol, and then, with r²SCAN, the best at each charge that the defect held. A relaxation stops, often at its first step in the second functional, once it is predicted to gain under 4 meV more in the first or 8 meV in the second, and that gain is counted. One that runs out of steps may have up to 50 meV left. The size correction (after Kumagai and Oba) uses a static permittivity of 7.5 to 9.8 by axis. Of three sites it is on the one that is lowest at a charge of +1, by 0.02 and 0.18 eV in PBEsol. Its other charges were started only there, and on another site its levels may differ.", "VASP then ran HSE06 on three of the defect's structures and on the perfect cell, with the atoms held. Those are the states that were stable in r²SCAN or might become so, and the hybrid hasn't tested any other charge. The valence-band top is the perfect cell's highest level, moved by r²SCAN's step from its k-point to the true top, and the gap of 5.2 eV is HSE06's by our DFT code. The 4f electrons of Tm are held in the core, so any band edge, level or trapping that they would bring is left out.", "The study in r²SCAN has these doubts. At a charge of −1, but for the move of the conduction-band bottom to HSE06's, electrons are bound hardly more deeply than in the perfect crystal, if at all, and may lie on the host. So that charge isn't counted. Whether a charge more negative than 0 is stable isn't known, since that turns on an energy that this method can't give. The hybrid ran only on its structures, so a level beside a charge of −1 isn't settled here either.", "As the Fermi level rises through the gap, the defect's charge seems to go from +1 to 0, then −1. (+1/0) lies 3.76 eV above the valence-band top and 1.46 eV below the conduction-band bottom. (0/−1) isn't settled, and came out 4.82 eV above the valence-band top and 0.39 eV below the conduction-band bottom.", "Counting from the valence-band top, the study from r²SCAN's energies, in the same gap, has (+1/0) at 3.85 eV; (0/−1) at 4.84 eV. Not all of that study's levels are settled.", "At a charge of +1, it has 1 Mo at 1.86 Å and 1 Tm at 2.38 Å, where O had 1 Mo at 1.74 Å and 1 Tm at 2.29 Å. At a charge of 0, with one unpaired electron and 83% of the atoms' spin on one Mo, it has 1 Mo at 1.93 Å and 1 Tm at 2.30 Å, where O had 1 Mo at 1.74 Å and 1 Tm at 2.29 Å. At a charge of −1, with two unpaired electrons and 86% of the atoms' spin on one Mo, it has 1 Mo at 1.97 Å and 1 Tm at 2.23 Å, where O had 1 Mo at 1.74 Å and 1 Tm at 2.29 Å.", "At a charge of −1, HSE06 leaves a force of 0.8 eV/Å, net of any in the perfect cell, on an atom, so that state might gain up to some tenths of an eV by relaxing.", "The remaining notes are on the crystal's structure and ground state.", "The crystal lies 28 meV per atom above another structure of this formula, one from the Materials Project in space group P2_1/c."], "on_the_method": {"known_error": "This sort of defect wasn't checked systematically, but donors' levels deeper than 0.1 eV were 0.3 eV from measured ones on average, and anion vacancies' 0.5 eV."}}, "run_times": {"this_property": ["Our DFT code, r²SCAN single point (14 atoms, 48 k-points): 11 s on 4 vCPUs (Intel Xeon).", "Our DFT code, HSE06 single point with band energies (14 atoms, 30 k-points, bands at 3 k-points): 58 s on 16 vCPUs (Intel Xeon).", "Our DFT code, r²SCAN single point with band energies (14 atoms, 105 k-points, bands at 4 k-points): 32 s on 4 vCPUs (Intel Xeon).", "Our DFT code, r²SCAN DFPT Γ-point phonons, permittivity and Born charges with their ground state (14 atoms, 48 k-points): 4.7 min on 16 vCPUs (AMD EPYC).", "pydefect, finite-size charge corrections, 15 runs: 2 to 3 s each on 4 vCPUs, summing to 31 s.", "Its runs, timed or not, include those on the perfect crystal, and the semilocal search for the defect's structures."]}}